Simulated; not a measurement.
{"formula": "Mg2Rh2Ge", "space_group": "Immm", "property": "plasma frequency and Fermi velocity", "method": {"name": "r²SCAN", "program": "The DFT code and BoltzTraP2 26.3.1", "known_error": "In our tests on 28 metals, its plasma frequencies missed the measured ones by 13% in the median and were mostly too high, most of all in the magnets Fe and FeSn, at 1.7 and 2.6 times the measured."}, "notes": ["BoltzTraP2 interpolated the bands from 1024 irreducible k-points. The sums over the Fermi surface are at 300 K, without spin–orbit coupling. The plasma frequency is Drude's, unscreened. All electrons are taken to have one mean free path λ, which isn't calculated. Correlations that make electrons heavier are left out."], "caution": "The crystal's structure or ground state is in some doubt; see the notes after the results.", "structure": {"cell": {"a": 3.777, "b": 5.615, "c": 7.933}, "sites": [["Mg", "4i", 0, 0, 0.3027], ["Rh", "4g", 0, 0.2584, 0], ["Ge", "2b", 0, 0.5, 0.5]], "relaxed_in": "r²SCAN", "starting_structure": "a calculated one from the Alexandria database"}, "values": {"plasma_frequency_eV": 5.81, "rms_fermi_velocity_1e5_m_per_s": 7.3, "resistivity_times_mean_free_path_1e-16_ohm_m2": 11.3, "lowest_plasma_frequency_eV": 4.54, "highest_plasma_frequency_eV": 7.59, "resistivity_times_mean_free_path_along_best_axis_1e-16_ohm_m2": 7.37, "resistivity_times_mean_free_path_along_worst_axis_1e-16_ohm_m2": 16.1}, "ground_state": {"method": "r²SCAN", "program": "dft", "energy_above_hull_meV_per_atom": 68, "magnetic_order": "none"}, "notes_on_the_results": {"notes": ["The plasma frequency is 7.59 eV along a, 4.81 along c and 4.54 along b, with a root mean square of 5.81. On their own k-mesh, these sums have 0.41 states per eV and atom at the Fermi level.", "The resistivity times λ is 7.37 × 10⁻¹⁶ Ω m² along a, 14.9 along c and 16.1 along b, with a harmonic mean of 11.3.", "The remaining notes are on the crystal's structure and ground state.", "Another structure of this formula, one from OQMD in space group P4/mbm, lies 44 meV per atom below the crystal."]}, "run_times": {"this_property": ["r²SCAN single point with band energies, 4 runs (5 atoms, 576 k-points): from 9 s (bands at 407 k-points) to 20 s (bands at 320 k-points) on 4 vCPUs, summing to 58 s.", "r²SCAN single point with band energies (5 atoms, 576 k-points, bands at 1,024 k-points): 9 s on 16 vCPUs (AMD EPYC).", "BoltzTraP2, band interpolation and Boltzmann transport, 3 runs (5 atoms, 3 bands): from 7 s (407 irreducible k-points) to 9 s (152 irreducible k-points) on 4 vCPUs (AMD EPYC), summing to 24 s.", "Together these used 7.9 vCPU-minutes."]}}